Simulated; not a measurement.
{"formula": "Ag5In2F12", "space_group": "C2/m", "property": "refractive index and optical absorption", "method": {"name": "r²SCAN by independent particles, moved to HSE06's gap, without excitons, local fields, phonons or spin–orbit coupling", "program": "dft", "known_error": "We have no test on magnets, and in our tests on 54 other crystals with direct gaps over 1.2 eV, it missed the refractive index measured below the gap by 3% on average."}, "notes": ["Spin–orbit coupling, which is left out, may change the gap and this spectrum.", "The onsets share the error of HSE06's gap. We have no test on such magnets, and in our tests on 44 magnetic insulators of 3d metals HSE06 missed the measured gap by 0.7 eV on average.", "The remaining notes are on the crystal's structure and ground state.", "r²SCAN can choose the wrong magnetic order, or give one to a crystal that really has none."], "caution": "Some of these results are doubtful; see the notes after them.", "structure": {"cell": {"a": 10.137, "b": 6.574, "c": 8.71, "beta": 91.14}, "sites": [["Ag", "2a", 0, 0, 0], ["Ag", "4i", 0.3254, 0, 0.1218], ["Ag", "4i", 0.2513, 0, 0.8105], ["In", "4h", 0, 0.2463, 0.5], ["F", "4i", 0.1087, 0, 0.4132], ["F", "4i", 0.395, 0, 0.5866], ["F", "8j", 0.1281, 0.2361, 0.0799], ["F", "8j", 0.117, 0.2467, 0.6931]], "relaxed_in": "r²SCAN", "starting_structure": "a calculated one from the Alexandria database"}, "values": {"refractive_index_at_long_wavelengths": 2.06, "electronic_permittivity": 4.36, "refractive_index_at_589_nm": 2.69, "refractive_index_at_589_nm_by_polarisation": {"along b": 1.46, "at 26° from c": 1.79, "at 28° from a": 4.8}, "birefringence_at_long_wavelengths": 0.845, "birefringence_at_589_nm": 3.338, "abbe_number": null, "onset_of_direct_absorption_at_1_per_μm_eV": 1.7, "onset_above_band_gap_eV": 0.02, "onset_of_direct_absorption_at_10_per_μm_eV": 1.7, "direct_absorption_at_589_nm_per_μm": 14, "efficiency_of_an_ideal_solar_cell_0.5_μm_thick_by_direct_absorption_percent": 28.0}, "ground_state": {"method": "r²SCAN", "program": "dft", "energy_above_hull_meV_per_atom": 61, "magnetic_order": "antiferromagnetic"}, "notes_on_the_results": {"notes": ["Every transition is moved up by 1.14 eV, which makes the least direct gap 1.70 eV, as in HSE06. That is also its band gap, to within 0.02 eV.", "The transition across r²SCAN's least direct gap is weak: its Kane energy 2|p|²/m is 0.21 eV, as a mean over polarisations. No transition at that point up to 3.0 eV higher has a mean Kane energy of 1 eV. But absorption is strong just above that gap, so the transition across the least direct gap doesn't describe the edge.", "Some polarisation reaches 1 per μm at 1.70 eV, and at 2.08 eV all of them do, a spread of 0.38 eV. The first polarisation lies along b and the last at 37° from c, 82° apart. In between, the strongest absorption falls back to 0.36 per μm, at 2.02 eV.", "Up to 9 eV, the mean ε₂, smoothed, has peaks of 8.9 at 1.7 eV and 6.6 at 2.2 eV.", "Light of 589 nm lies above the direct gap, so the index there is the real part of a complex one, which we haven't tested and which can change fast with the wavelength. The mean index doesn't rise from 656 nm to 486, where it is 1.86 and 0.86, so it has no Abbe number.", "The mean indices, the absorption, its onsets and the efficiency are from n and k averaged over the three principal polarisations, whose permittivities are the eigenvalues of the complex tensor. The electronic permittivity is the mean of those eigenvalues in the static limit, and so needn't be the mean index squared. At 589 nm the three polarisations have indices of 1.47, 1.80 and 4.79, and coefficients 4πk/λ of 13, 2.8 and 27 per μm. The onsets that are given for single polarisations are for linear ones, which needn't be these. Where the polarisations differ much, a real film or powder can be far from their mean, depending on its grains' size and orientation.", "Sunlight (AM1.5G) offers 23.0 mA/cm² above the band gap of 1.68 eV, of which a film 500 nm thick on a mirror, with no reflection at its front, absorbs 22.0. With only the radiative loss of a perfect absorber with that gap, a film's efficiency would be 28.0%. That is as uncertain as the absorption near the edge.", "At photon energies where a polarisation has a negative ε₁ and an ε₂ under 0.05, it reflects light and hardly absorbs it, so its k counts as zero in the absorption, the onsets and the efficiency.", "The shift exceeds the gap that it corrects, so the strength of the absorption near the edge is uncertain. Where that absorption is strong, the index is uncertain too, even at long wavelengths. In a magnet one shift for all transitions is crude, and those within an ion's own shell, which colour many such crystals, are missing.", "The remaining notes are on the crystal's structure and ground state.", "The crystal's relaxation moved far from the starting structure.", "Without a U, the gap in r²SCAN of a compound with moments on an open d shell can be several times too narrow."]}, "run_times": {"this_property": ["HSE06 single point with band energies (38 atoms, 12 k-points, bands at 5 k-points, spin-polarised): 77 s on 32 vCPUs (AMD EPYC).", "r²SCAN single point with independent-particle optics, 2 runs (38 atoms, 72 k-points, spin-polarised): 79 s (1 k-point for the optics, 50 empty bands) and 1.9 h (121 empty bands) on 16 vCPUs (AMD EPYC).", "Together these used 31 vCPU-hours."]}}